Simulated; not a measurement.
{"formula": "Sc6Ni5Ir", "space_group": "Cmmm", "property": "plasma frequency and Fermi velocity", "method": {"name": "r²SCAN", "program": "The DFT code and BoltzTraP2 26.3.1", "known_error": "In our tests on 28 metals, its plasma frequencies missed the measured ones by 13% in the median and were mostly too high, most of all in the magnets Fe and FeSn, at 1.7 and 2.6 times the measured."}, "notes": ["BoltzTraP2 interpolated the bands from 3381 irreducible k-points. The sums over the Fermi surface are at 300 K, without spin–orbit coupling. The plasma frequency is Drude's, unscreened. All electrons are taken to have one mean free path λ, which isn't calculated. Correlations that make electrons heavier are left out."], "values": {"plasma_frequency_eV": 5.36, "rms_fermi_velocity_1e5_m_per_s": 5.26, "resistivity_times_mean_free_path_1e-16_ohm_m2": 9.22, "lowest_plasma_frequency_eV": 5.24, "highest_plasma_frequency_eV": 5.43, "resistivity_times_mean_free_path_along_best_axis_1e-16_ohm_m2": 8.84, "resistivity_times_mean_free_path_along_worst_axis_1e-16_ohm_m2": 9.69}, "structure": {"cell": {"a": 4.475, "b": 13.419, "c": 6.31}, "sites": [["Sc", "4k", 0, 0, 0.2476], ["Sc", "8n", 0, 0.3323, 0.2488], ["Ni", "2b", 0.5, 0, 0], ["Ni", "4i", 0, 0.1656, 0], ["Ni", "4j", 0, 0.1662, 0.5], ["Ir", "2c", 0.5, 0, 0.5]], "relaxed_in": "r²SCAN", "starting_structure": "a calculated one from the Alexandria database"}, "ground_state": {"method": "r²SCAN", "program": "dft", "energy_above_hull_meV_per_atom": 5, "magnetic_order": "none"}, "notes_on_the_results": {"notes": ["The plasma frequency is 5.43 eV along c, 5.40 along a and 5.24 along b, with a root mean square of 5.36. On their own k-mesh, these sums have 0.63 states per eV and atom at the Fermi level.", "The resistivity times λ is 8.84 × 10⁻¹⁶ Ω m² along c, 9.18 along a and 9.69 along b, with a harmonic mean of 9.22."]}, "run_times": {"this_property": ["r²SCAN single point with band energies, 13 runs (12 atoms, 216 k-points): from 10 s (bands at 83 k-points) to 41 s (bands at 845 k-points) on 16 vCPUs, summing to 5.2 min.", "BoltzTraP2, band interpolation and Boltzmann transport, 4 runs (12 atoms, 7 bands): from 4 s (192 irreducible k-points) to 10 s (1,222 irreducible k-points) on 4 vCPUs (AMD EPYC), summing to 25 s.", "BoltzTraP2, band interpolation and Boltzmann transport (12 atoms, 7 bands, 3,381 irreducible k-points): 52 s on 32 vCPUs (AMD EPYC).", "Together these used 1.9 vCPU-hours."]}}